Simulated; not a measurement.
{"formula": "Ni5Zn3", "space_group": "Cmmm", "property": "optical response and colour of a metal", "method": {"name": "r²SCAN", "program": "dft", "known_error": "In our tests on 21 metals, its reflectance near 633 nm missed the measured one by 4 percentage points in the median, but by 19 to 28 in copper, TiN and AuAl₂, and in an earlier test by 38 in VN."}, "notes": ["The spectrum is that of independent particles, without local fields or spin–orbit coupling. The free electrons' damping isn't calculated, but taken as 0.1 eV. The transitions between bands are smeared by 0.1 eV, and their lifetimes, which would smooth peaks and dips, are left out.", "A reflectance is a flat surface's at normal incidence, and the colour is that of its mirror reflection in daylight. They and ε are means over polarisations. The film is free-standing and has that mean ε, and the sunlight is AM1.5G. The sphere is far smaller than the wavelength, and a value for a range is a mean over photon energy.", "These are the figures of the magnetic order that is given, and can change much with that order. The plasma energy and colour can be far off if the moments are false.", "The lowest plasmon is taken as the first energy at which ε₁ rises through zero with an ε₂ under 2, or under 5 if that zero is sharp. The strongest peak of energy loss can lie far higher. Over 8 eV ε₁ often grazes zero, so the plasmon can be many eV wide, and another zero could have counted. Its energy hasn't been tested against measurement.", "The remaining notes are on the crystal's structure and ground state.", "r²SCAN can give a metal moments that are too large, or that the real one lacks, and can choose the wrong order."], "structure": {"cell": {"a": 6.684, "b": 7.344, "c": 3.678}, "sites": [["Ni", "2a", 0, 0, 0], ["Ni", "4e", 0.25, 0.25, 0], ["Ni", "4h", 0.2532, 0, 0.5], ["Zn", "2b", 0.5, 0, 0], ["Zn", "4j", 0, 0.2401, 0.5]], "relaxed_in": "r²SCAN", "starting_structure": "a calculated one from the Alexandria database"}, "values": {"unscreened_plasma_energy_of_free_electrons_eV": 4.49, "least_unscreened_plasma_energy_over_polarisations_eV": 3.99, "polarisation_of_plasmon_and_onset": "along a", "lowest_plasmon_eV": 11.36, "interband_onset_eV": null, "reflectance_percent": {"450 nm": 52, "550 nm": 63, "633 nm": 64, "650 nm": 65}, "permittivity_at_633_nm": {"ε1": -9.7, "ε2": 18}, "interband_ε2": {"0.5 eV": 99, "0.75 eV": 65, "1 eV": 46, "1.25 eV": 38, "1.5 eV": 27, "2 eV": 17, "3 eV": 8.9, "5 eV": 8.3}, "plasmonic_quality_−ε1/ε2_at_633_nm": 0.54, "colour_CIELAB": {"L*": 83, "a*": -2, "b*": 9, "C*": 9}, "sunlight_absorbed_by_an_opaque_piece_percent": 34, "daylight_through_a_10_nm_film_percent": 27, "width_of_hyperbolic_range_eV": 0.0, "absorption_of_a_small_sphere_in_water_um2_per_um3": {"400 to 700 nm": 21, "700 to 1350 nm": 3.9}, "mean_interband_ε2_from_800_to_2500_nm": 52}, "ground_state": {"method": "r²SCAN", "program": "dft", "energy_above_hull_meV_per_atom": 28, "magnetic_order": "ferromagnetic"}, "notes_on_the_results": {"notes": ["The free electrons' plasma energy is 4.49 eV (5.1 along a, 4.0 along b and 4.3 along c). The plasmon is given for light polarised along a, where the crystal conducts best. That polarisation's ε₁ first rises through zero at 3.47 eV, but with an ε₂ of 8.0 that is too damped to count as a plasmon. The lowest zero that is sharp, or has little loss, is the plasmon at 11.36 eV.", "Up to 8 eV, the mean ε₂ of the transitions between bands has a local peak of 9.8 at 3.9 eV. For light polarised along a, the ε₂ of the transitions between bands is already over 1 at 0.3 eV, the lowest energy that is looked at, so no onset is given. A clear window, in which it stays under 1 just above the plasmon, is looked for only where the plasmon lies under 5 eV.", "At 633 nm, depending on the polarisation, it reflects 67% along a, 63% along b and 63% along c, a contrast of 4 points.", "The absorption of a small sphere of it in water has no strong, clear peak between 0.5 and 5 eV, but rises to 62 μm² per μm³ by 5 eV. The sphere's plasmon needs ε₁ near −3.5 and a small ε₂.", "From 3.84 eV to 3.94 eV, ε₁ is negative for one polarisation and positive for another. But to count as hyperbolic it has to be larger in size than ε₂ in both, and no such range is 0.05 eV wide. Within that stretch it comes nearest at 3.90 eV, where ε is −0.16 + 9.8i along a, −0.18 + 10i along b and 0.16 + 9.6i along c."]}, "run_times": {"this_property": ["r²SCAN single point with independent-particle optics (8 atoms, 1,000 k-points, 56 empty bands, k·p interpolation between the k-points, spin-polarised): 18 min on 4 vCPUs (AMD EPYC 9R45)."]}}